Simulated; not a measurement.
{"material": "Pm-3m YMg(110) on P6/mmm YCu₅(10-10)", "family": "joints between two conductors", "design": {"substrate": "YCu5", "film": "YMg", "fit": 1}, "method": "One abrupt interface between two stoichiometric slabs in vacuum, at 0 K, with the film strained to the substrate. Indices are on the axes of each space group's standard setting. Each crystal was relaxed beforehand in r²SCAN+rVV10 in VASP. The learned potential PET-MAD ranked its faces and endings, and with D3 chose the arrangement, and but for magnetic metals and some other magnets set the film's thinning and inner displacements and each slab's far face, which DFT holds as they are. r²SCAN+rVV10 in our DFT code (PAW, 480 eV, dipole correction) relaxed up to 6 Å on each side of the interface, and the same atoms of each slab alone, for up to three pairs of endings. The values are those of the pair with the highest work of separation less the cost of its two cuts, which is the potential's less what the bare slabs gain in DFT.", "check_against_measurements": {"summary": "The works were compared with published values for 30 pairs. The 6 pairs of solid elements, whose values rest on estimated surface energies, were 0.27 J/m² off (root mean square), but the 24 of a metal on a carbide, nitride or boride, mostly measured as liquid drops and then raised by 28% (the median by which the solid metals' calculated surface energies exceed their liquids' measured surface tensions), were 1.3 J/m² too high on average, and their differences hardly beat predicting none (1.15 against 1.26 J/m²). The work functions of 41 faces, nearly all of elements, were 0.31 eV off, and 0.11 eV too low on average. Works between other compounds, and the distance, are unchecked. About a fifth of the library was added after this comparison: most of its magnets, ordered alloys and semimetals, every crystal of over 24 atoms, and those with Pr, Nd or a noble gas.", "properties": {"work of separation": {"bar": "missed, with an error in a change of 1.18 J/m², against a bar of 0.45 and 1.44 for predicting no change", "least_change_taken_as_resolved": "1.45 J/m²"}, "contact potential": {"bar": "missed, with an error in a change of 0.41 eV, against a bar of 0.30 and 0.82 for predicting no change", "least_change_taken_as_resolved": "0.45 eV"}}}, "warnings": ["Nothing tests how far the two crystals would react in time, or whether this interface could be grown. Other faces, endings or oxygen contents can give very different values."], "substrate": {"formula": "YCu5", "space_group": "P6/mmm", "lattice_lengths_A": [4.995, 4.995, 4.01], "face": "(10-10)", "cells_in_the_ending": 1, "outer_planes_before_relaxing": "Cu, Cu₂ at 0.7 Å, Cu at 1.4 Å, YCu at 2.9 Å", "on_the_relaxed_bare_face": "each element's outermost atom lies at a depth of 0.0 Å for Cu and 2.7 Å for Y", "bare_work_function_eV": 4.37}, "film": {"formula": "YMg", "space_group": "Pm-3m", "lattice_lengths_A": [3.802, 3.802, 3.802], "face": "(110)", "cells_in_the_ending": 1, "outer_planes_before_relaxing": "YMg, YMg at 2.7 Å", "on_the_relaxed_bare_face": "each element's outermost atom lies at a depth of 0.0 Å for Mg and 0.1 Å for Y", "note": "The lattice lengths are the unstrained crystal's, and the bare levels the strained film's.", "bare_work_function_eV": 3.74}, "fit": "4 cells of YMg(110) on 4 of YCu₅(10-10), with [1-11] along [1-213], in 80.1 Å² and 112 atoms; the film is strained by +2.1% and −4.1% in the plane and −0.6% along its normal", "values": {"work_of_separation_J_per_m2": 2.91, "shortest_distance_across_A": 2.61, "contact_potential_eV": -0.63}, "standard_errors": {}, "definitions": {"work_of_separation_J_per_m2": "The energy to part the interface into two relaxed slabs, with the film still strained.", "shortest_distance_across_A": "The shortest distance between an atom of the substrate and one of the film.", "contact_potential_eV": "The film's work function less the substrate's, on the bare faces that join."}, "search": ["the learned potential PET-MAD, with D3's dispersion, relaxed 32 placings of 2 pairs of endings, and has a work of separation of 3.06 J/m² for this one", "YCu₅ ends, before relaxing and in one cell of its face, in Cu, Cu₂ at 0.7 Å, Cu at 1.4 Å, YCu at 2.9 Å", "YMg ends, before relaxing and in one cell of its face, in YMg, YMg at 2.7 Å"], "other_endings": ["in the same DFT with YCu₅ ending in YCu, Cu at 1.4 Å, Cu₂ at 2.2 Å, Cu at 2.9 Å, which ranks 0.67 J/m² behind: contact potential +0.33 eV and work of separation 2.25 J/m², with a bare work function of 3.41 eV for YCu₅ and Mg–Cu nearest across (its joined cell's furthest atom, of Y, moved 0.73 Å)"], "bonding": "shortest distance across 2.61 Å (Mg–Cu, the film's atom first); contacts within 1.17 times their covalent radii and 0.7 Å of both atoms' shortest: Mg–Cu 22.5 per nm² at 2.61–3.11 Å, Y–Cu 27.5 per nm² at 2.73–3.25 Å", "structure": {"cell_A": [[4.01, 4.995, 0.0], [-8.02, 9.99, 0.0], [0.0, 0.0, 38.4]], "symbols": "Y Cu Cu Cu Cu Cu Y Cu Cu Cu Cu Cu Y Cu Cu Cu Cu Cu Y Cu Cu Cu Cu Cu Y Cu Cu Cu Cu Cu Y Cu Cu Cu Cu Cu Y Cu Cu Cu Cu Cu Y Cu Cu Cu Cu Cu Y Cu Cu Cu Cu Cu Y Cu Cu Cu Cu Cu Y Cu Cu Cu Cu Cu Y Cu Cu Cu Cu Cu Y Mg Y Mg Y Mg Y Mg Y Mg Y Mg Y Mg Y Mg Y Mg Y Mg Y Mg Y Mg Y Mg Y Mg Y Mg Y Mg Y Mg Y Mg Y Mg Y Mg", "substrate_atoms": 72, "positions_from_the_learned_potential_A": [[-4.01, 7.49, 7.39], [-2.01, 4.99, 7.38], [-0.0, 9.99, 8.77], [-2.01, 6.25, 9.47], [-2.01, 8.73, 9.47], [-4.01, 7.49, 10.19], [-4.01, 5.0, 11.62], [-2.01, 7.49, 11.62], [-4.01, 7.49, 13.04], [-2.01, 8.74, 13.76], [-2.01, 6.24, 13.76], [-4.02, 10.0, 14.49], [-4.02, 7.5, 15.91], [-1.97, 4.98, 15.92], [-0.01, 9.96, 17.29], [-2.06, 6.21, 18.07], [-2.02, 8.75, 18.06], [-4.01, 7.49, 18.74], [-4.01, 12.49, 7.39], [-2.01, 9.99, 7.38], [-4.01, 9.99, 8.77], [-2.01, 11.24, 9.47], [-6.02, 8.73, 9.47], [-4.01, 12.49, 10.19], [-4.01, 9.99, 11.62], [-2.01, 12.49, 11.62], [-4.01, 12.49, 13.04], [-6.02, 8.74, 13.76], [-2.01, 11.24, 13.76], [0.0, 0.03, 14.46], [-4.05, 12.53, 15.88], [-2.0, 9.99, 15.89], [-3.99, 10.03, 17.3], [-1.99, 11.24, 18.06], [-5.96, 8.77, 18.07], [-3.94, 12.59, 18.68], [-0.0, 2.5, 7.39], [-6.02, 9.99, 7.38], [4.01, 4.99, 8.77], [-6.02, 11.24, 9.47], [2.0, 3.74, 9.47], [-0.0, 2.5, 10.19], [0.0, 0.0, 11.62], [2.0, 2.5, 11.62], [0.0, 2.5, 13.04], [2.01, 3.75, 13.76], [-6.02, 11.24, 13.76], [-0.0, 4.98, 14.46], [0.0, 2.5, 15.95], [-6.04, 10.01, 15.92], [-8.0, 10.0, 17.48], [-5.96, 11.29, 18.1], [2.0, 3.75, 17.93], [-0.0, 2.49, 18.82], [-0.0, 7.49, 7.39], [2.0, 4.99, 7.38], [-0.0, 4.99, 8.77], [2.0, 6.25, 9.47], [-2.01, 3.74, 9.47], [-0.0, 7.49, 10.19], [0.0, 5.0, 11.62], [2.0, 7.49, 11.62], [0.0, 7.49, 13.04], [-2.01, 3.75, 13.76], [2.01, 6.24, 13.76], [-4.0, 5.0, 14.5], [0.02, 7.45, 15.88], [2.01, 4.99, 15.86], [-0.02, 4.99, 17.49], [2.02, 6.26, 17.9], [-2.06, 3.7, 18.09], [-0.07, 7.4, 18.66], [-5.52, 13.09, 30.97], [-7.53, 10.59, 31.02], [-3.02, 13.71, 28.41], [2.0, 4.97, 28.38], [-5.52, 13.09, 25.74], [-7.52, 10.59, 25.74], [-3.05, 13.76, 23.1], [1.99, 4.98, 23.2], [2.22, 3.07, 20.59], [-7.43, 10.23, 20.16], [1.49, 6.84, 30.97], [-0.51, 4.35, 31.02], [-0.01, 2.47, 28.41], [1.0, 8.72, 28.38], [1.5, 6.84, 25.74], [-0.51, 4.35, 25.74], [-0.01, 2.48, 23.06], [0.98, 8.73, 23.13], [1.78, 6.87, 20.57], [-0.6, 4.72, 20.18], [-3.52, 5.6, 30.97], [-1.51, 8.1, 31.02], [-1.01, 6.22, 28.41], [-4.01, 7.47, 28.38], [-3.51, 5.6, 25.74], [-1.51, 8.09, 25.74], [-0.99, 6.17, 23.11], [-4.02, 7.48, 22.86], [-3.92, 5.04, 20.15], [-1.91, 7.6, 20.5], [-4.52, 9.34, 30.97], [-2.52, 11.84, 31.02], [-2.01, 9.97, 28.41], [-5.01, 11.22, 28.38], [-4.52, 9.34, 25.74], [-2.51, 11.84, 25.74], [-2.01, 9.97, 23.12], [-5.0, 11.19, 23.13], [-4.09, 9.93, 20.15], [-2.09, 12.36, 20.5]], "relaxed_positions_A": [[-4.01, 7.49, 7.39], [-2.01, 4.99, 7.38], [-0.0, 9.99, 8.77], [-2.01, 6.25, 9.47], [-2.01, 8.73, 9.47], [-4.01, 7.49, 10.19], [-4.01, 5.0, 11.62], [-2.01, 7.49, 11.62], [-4.01, 7.49, 13.04], [-2.01, 8.74, 13.76], [-2.01, 6.24, 13.76], [-4.02, 10.0, 14.5], [-4.02, 7.5, 15.94], [-1.97, 4.98, 15.93], [-0.01, 9.96, 17.32], [-2.06, 6.22, 18.09], [-2.02, 8.75, 18.07], [-4.01, 7.49, 18.76], [-4.01, 12.49, 7.39], [-2.01, 9.99, 7.38], [-4.01, 9.99, 8.77], [-2.01, 11.24, 9.47], [-6.02, 8.73, 9.47], [-4.01, 12.49, 10.19], [-4.01, 9.99, 11.62], [-2.01, 12.49, 11.62], [-4.01, 12.49, 13.04], [-6.02, 8.74, 13.76], [-2.01, 11.24, 13.76], [0.0, 0.02, 14.47], [-4.04, 12.52, 15.9], [-2.01, 9.99, 15.9], [-4.0, 10.02, 17.32], [-1.99, 11.23, 18.07], [-5.96, 8.77, 18.08], [-3.95, 12.58, 18.69], [-0.0, 2.5, 7.39], [-6.02, 9.99, 7.38], [4.01, 4.99, 8.77], [-6.02, 11.24, 9.47], [2.0, 3.74, 9.47], [-0.0, 2.5, 10.19], [0.0, 0.0, 11.62], [2.0, 2.5, 11.62], [0.0, 2.5, 13.04], [2.01, 3.75, 13.76], [-6.02, 11.24, 13.76], [-0.0, 4.98, 14.46], [0.0, 2.5, 15.95], [-6.04, 10.01, 15.93], [-7.99, 10.0, 17.49], [-5.96, 11.29, 18.11], [2.0, 3.76, 17.95], [-0.0, 2.49, 18.82], [-0.0, 7.49, 7.39], [2.0, 4.99, 7.38], [-0.0, 4.99, 8.77], [2.0, 6.25, 9.47], [-2.01, 3.74, 9.47], [-0.0, 7.49, 10.19], [0.0, 5.0, 11.62], [2.0, 7.49, 11.62], [0.0, 7.49, 13.04], [-2.01, 3.75, 13.76], [2.01, 6.24, 13.76], [-4.0, 4.99, 14.5], [0.02, 7.46, 15.89], [2.0, 4.99, 15.86], [-0.02, 4.99, 17.5], [2.01, 6.25, 17.93], [-2.06, 3.7, 18.11], [-0.06, 7.4, 18.68], [-5.53, 13.1, 31.05], [-7.53, 10.6, 31.1], [-3.02, 13.72, 28.48], [2.0, 4.98, 28.46], [-5.52, 13.1, 25.81], [-7.53, 10.6, 25.81], [-3.06, 13.78, 23.15], [1.99, 4.98, 23.24], [2.2, 3.07, 20.62], [-7.44, 10.21, 20.18], [1.49, 6.85, 31.05], [-0.51, 4.36, 31.1], [-0.01, 2.48, 28.48], [1.0, 8.73, 28.46], [1.5, 6.85, 25.81], [-0.51, 4.35, 25.81], [-0.01, 2.48, 23.12], [0.98, 8.73, 23.18], [1.8, 6.88, 20.61], [-0.59, 4.74, 20.19], [-3.52, 5.6, 31.05], [-1.52, 8.1, 31.1], [-1.01, 6.23, 28.48], [-4.01, 7.48, 28.46], [-3.52, 5.6, 25.81], [-1.51, 8.1, 25.81], [-0.97, 6.17, 23.16], [-4.02, 7.49, 22.91], [-3.93, 5.04, 20.18], [-1.9, 7.59, 20.53], [-4.52, 9.35, 31.05], [-2.52, 11.85, 31.1], [-2.02, 9.97, 28.48], [-5.02, 11.22, 28.46], [-4.52, 9.35, 25.81], [-2.52, 11.85, 25.81], [-2.01, 9.98, 23.17], [-5.01, 11.21, 23.19], [-4.09, 9.93, 20.18], [-2.11, 12.38, 20.53]], "largest_force_eV_per_A": 0.046}, "run_times": ["structure search with the learned potential PET-MAD and D3 (112 atoms): 150 s on 16 vCPUs (Intel Xeon).", "r²SCAN+rVV10 relaxation of a slab in our DFT code, 5 runs (40 to 112 atoms): 42 to 980 s each on 16 vCPUs (AMD EPYC, Intel Xeon).", "r²SCAN+rVV10 single point of a slab in our DFT code, 5 runs (40 to 112 atoms): 53 to 754 s each on 16 vCPUs (AMD EPYC, Intel Xeon)."]}